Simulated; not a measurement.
{"formula": "La10MgGa9O30", "space_group": "P-1", "property": "relaxed structure and formation energy", "method": {"name": "r²SCAN", "program": "dft", "known_error": "On oxides and halides in our tests, it missed measured formation enthalpies by 0.07 eV per atom and volumes by 1% on average. Its competing phases and elements may have used any of our builds. Put on one zero, their energies agreed within 0.13 meV per atom in nine of ten, but about one magnetic run in fifty ended in another state."}, "notes": ["A learned potential took the relaxation's first steps, and DFT finished it. No distortion of lower symmetry was looked for, except any that an order of spins or orbitals brings, so the crystal may be unstable against one.", "The hull is built from a list of measured and predicted phases of these elements, in the same method. Most of those were relaxed by a learned potential and then loosely by DFT, which in a few left the potential's cell as it was.", "The states at the Fermi level are averaged over about 0.1 eV.", "A label such as La1 counts that element's sites, in the structure's order."], "caution": "Some of these results are doubtful; see the notes after them.", "structure": {"cell": {"a": 7.797, "b": 9.446, "c": 9.569, "alpha": 81.19, "beta": 66.29, "gamma": 66.62}, "sites": [["La", "2i", 0.0489, 0.2982, 0.0994], ["La", "2i", 0.1502, 0.9007, 0.2976], ["La", "2i", 0.2501, 0.5, 0.5002], ["La", "2i", 0.3454, 0.0993, 0.7026], ["La", "2i", 0.4463, 0.7026, 0.9008], ["Mg", "1a", 0, 0, 0], ["Ga", "1d", 0.5, 0, 0], ["Ga", "2i", 0.1005, 0.599, 0.2004], ["Ga", "2i", 0.1999, 0.2004, 0.4003], ["Ga", "2i", 0.3012, 0.8001, 0.5989], ["Ga", "2i", 0.3999, 0.4001, 0.7996], ["O", "2i", -0.0035, 0.1932, 0.8722], ["O", "2i", 0.013, 0.3274, 0.5857], ["O", "2i", 0.037, 0.7872, 0.6374], ["O", "2i", 0.1612, 0.4158, 0.7629], ["O", "2i", 0.199, 0.0134, 0.5249], ["O", "2i", 0.1922, 0.8737, 0.806], ["O", "2i", 0.2017, 0.3873, 0.2735], ["O", "2i", 0.2143, 0.5252, 0.9866], ["O", "2i", 0.2458, 0.9861, 0.0367], ["O", "2i", 0.363, 0.6127, 0.1636], ["O", "2i", 0.3972, 0.2136, 0.923], ["O", "2i", 0.3879, 0.0767, 0.2138], ["O", "2i", 0.4007, 0.5862, 0.6735], ["O", "2i", 0.4117, 0.7256, 0.3877], ["O", "2i", 0.434, 0.1895, 0.4408]], "relaxed_in": "r²SCAN", "before_relaxation": {"source": "a calculated one from the Materials Project", "space_group": "P-1", "cell": {"a": 7.895, "b": 9.554, "c": 9.692, "alpha": 81.29, "beta": 66.34, "gamma": 66.71}, "sites": [["La", "2i", 0.049, 0.2956, 0.0983], ["La", "2i", 0.1502, 0.8996, 0.2963], ["La", "2i", 0.2498, 0.4996, 0.4997], ["La", "2i", 0.3454, 0.1005, 0.7026], ["La", "2i", 0.4465, 0.7017, 0.8998], ["Mg", "1a", 0, 0, 0], ["Ga", "1d", 0.5, 0, 0], ["Ga", "2i", 0.1, 0.5996, 0.2005], ["Ga", "2i", 0.1995, 0.2011, 0.4005], ["Ga", "2i", 0.3016, 0.7992, 0.5985], ["Ga", "2i", 0.3999, 0.3996, 0.7996], ["O", "2i", 0.003, 0.1936, 0.8712], ["O", "2i", 0.0093, 0.3329, 0.5844], ["O", "2i", 0.0361, 0.7821, 0.6415], ["O", "2i", 0.1653, 0.4127, 0.756], ["O", "2i", 0.1932, 0.0176, 0.5306], ["O", "2i", 0.1979, 0.873, 0.8073], ["O", "2i", 0.2088, 0.3885, 0.2726], ["O", "2i", 0.2102, 0.532, 0.9845], ["O", "2i", 0.2429, 0.9887, 0.0411], ["O", "2i", 0.3652, 0.6111, 0.1572], ["O", "2i", 0.392, 0.2177, 0.9273], ["O", "2i", 0.3943, 0.0767, 0.2155], ["O", "2i", 0.4067, 0.5821, 0.6684], ["O", "2i", 0.4072, 0.7321, 0.3861], ["O", "2i", 0.4314, 0.1914, 0.4468]]}}, "values": {"formation_energy_eV_per_atom": -2.957, "energy_above_hull_meV_per_atom": 19, "cohesive_energy_eV_per_atom": 5.99, "band_gap_eV": 0.0, "states_at_fermi_level_per_eV_per_atom": 0.35, "unenhanced_sommerfeld_coefficient_mJ_per_K2_per_mol_of_atoms": 0.83, "density_g_per_cm3": 7.07, "volume_Å3_per_atom": 11.84, "magnetic_order": "none", "dimensions_of_bonding": 3, "is_polar": false, "nearest_neighbours_Å": {"Ga–O": 1.92, "Mg–O": 2.03, "La–O": 2.41}, "neighbours": {"La1, La2 and La3": "9 O (3 at 2.41 to 2.44 and 6 at 2.73 to 2.79 Å) [3 more O at 3.10 to 3.14 Å]", "La4 and La5": "9 O at 2.41 to 2.79 Å [3 more O at 3.09 to 3.16 Å]", "Mg": "6 O at 2.03 Å [MgO₆ octahedron]", "Ga1, Ga2, Ga3, Ga4 and Ga5": "6 O at 1.92 to 2.00 Å [GaO₆ octahedron]", "O1, O6 and O9": "1 Ga at 1.92 to 1.93 Å, 1 Mg at 2.03 Å and 3 La (1 at 2.41 and 2 at 2.71 to 2.76 Å)", "O2, O3, O4, O5, O7, O8, O10, O11, O12, O13, O14 and O15": "2 Ga at 1.97 to 2.00 Å (159 to 160° apart) and 3 La (1 at 2.42 to 2.44 and 2 at 2.74 to 2.79 Å)"}, "shortest_distances_of_other_pairs_Å": {"La–Mg": 3.31, "La–Ga": 3.32, "La–La": 3.86, "Ga–Ga": 3.89, "Mg–Ga": 3.9}, "lowest_mixture_of_other_formulas": [{"formula": "LaGaO3", "space_group": "Pnma", "share_of_atoms": 0.9, "formation_energy_eV_per_atom": -2.966, "structure_is_from": "the Materials Project"}, {"formula": "La2O2(O2)", "space_group": "C2/m", "share_of_atoms": 0.06, "formation_energy_eV_per_atom": -3.141, "structure_is_by_analogy": true}, {"formula": "MgO", "space_group": "Fm-3m", "share_of_atoms": 0.04, "formation_energy_eV_per_atom": -2.973, "structure_is_from": "the Materials Project"}], "energy_above_that_mixture_meV_per_atom": 19}, "notes_on_the_results": {"notes": ["Through its 9 O, La1 shares faces with 1 Mg and 1 Ga, edges with 6 La and 6 Ga, and corners with 6 La. Through their 9 O, La2, La4 and La5 each share faces with 2 Ga, edges with 6 La, 1 Mg and 5 Ga, and corners with 6 La. Through its 9 O, La3 shares faces with 2 Ga, edges with 6 La and 6 Ga, and corners with 6 La. Through its 6 O, Mg shares faces with 2 La, edges with 6 La, and corners with 6 Ga. Through its 6 O, Ga1 shares faces with 2 La, edges with 6 La, and corners with 2 Mg and 4 Ga (Ga–O–Ga 159 to 160°). Through their 6 O, Ga2 and Ga4 each share faces with 2 La, edges with 6 La, and corners with 1 Mg and 5 Ga (Ga–O–Ga 159 to 160°). Through their 6 O, Ga3 and Ga5 each share faces with 2 La, edges with 6 La, and corners with 6 Ga (Ga–O–Ga 159 to 160°).", "The formation energy is relative to double hcp La, hcp Mg, α-Ga and O₂ molecules.", "No other structure of this formula was found to lie lower.", "No lower state came from starting with parallel spins.", "Its Fermi level lies less than 0.1 eV below a gap of about 4.8 eV, with 1 hole between them for every 50 atoms. A functional without exact exchange, or a high symmetry, can spread out a carrier that the real crystal traps."]}, "run_times": {"relaxation_and_ground_state": ["The learned potential PET-MAD, first guess at the structure, which DFT may not use (50 atoms): 13 s on 4 vCPUs (Intel Xeon).", "r²SCAN single point, 5 runs (50 atoms): from 9 s (36 k-points, light settings) to 89 s (210 k-points, spin-polarised) on 16 vCPUs (AMD EPYC), summing to 2.5 min.", "r²SCAN single point (50 atoms, 210 k-points): 5 s on one H100 GPU.", "r²SCAN relaxation (50 atoms, 80 k-points, 5 steps): 42 s on 16 vCPUs (AMD EPYC).", "r²SCAN single point with band energies (50 atoms, 80 k-points, bands at 277 k-points): 7 s on one H100 GPU.", "Together these used 52 vCPU-minutes and 12 s of an H100."]}}